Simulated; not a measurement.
{"series": "CH3CCHCCH*, on the clean faces of conductors", "what_changes": "the face", "about": "These values are gathered from the members' own records, and the series may have further members that aren't given here. A pair of members is compared in the methods that have both. The methods disagree on it if two put it in opposite orders, each by more than any stated margin, and it's otherwise too close to tell if one is within that margin. Signs are counted likewise. A percentage is null where the mean size is within the margin. Agreement between methods doesn't show that they're right.", "quantities": [{"quantity": "the energy of 5 CH4(g) → CH3CCHCCH* + 7.5 H2(g), in eV", "methods_and_checks": ["Plane-wave PAW DFT. rev-vdW-DF2 made the structures and vibrations, from starts that learned potentials proposed, and r²SCAN+rVV10, optB88-vdW and RPBE are single points on those structures. optB88-vdW is close kin to rev-vdW-DF2, so their agreement shows little, and RPBE has no dispersion, so it binds large fragments too weakly. A star marks what is adsorbed. Each fragment is alone in its cell on a clean face, where a film that grows is crowded and rough. Energies are electronic, with no zero-point energy unless they say so. Against 9 binding energies of H, O and small molecules on Ru, Rh and Ir, derived from measurements, the mean absolute error was 0.33 eV (29% of the mean size) in rev-vdW-DF2, 0.49 (43%) in r²SCAN+rVV10, 0.33 (29%) in optB88-vdW and 0.29 (25%) in RPBE. In rev-vdW-DF2, all of them were too strong. RPBE's error is mostly that of NH₃ and two alkanes, which it binds too weakly or not at all. In rev-vdW-DF2, 7 differences between them of over 0.2 eV (0.61 on average) were 25% off, and 100% had the right sign. So rev-vdW-DF2 missed our pass mark (0.2 eV and 25%, with differences under 50% off and 85% right in sign). Trends between faces are barely tested. No measured case had a halogen, a precursor or a large ligand, or was on Mo or a compound."], "members": [{"member": "CoAl(110)", "rev-vdW-DF2": 4.53, "r²SCAN+rVV10": 4.89, "optB88-vdW": 4.61, "RPBE": 6.19}, {"member": "CoSi(100)", "rev-vdW-DF2": 4.59, "r²SCAN+rVV10": 5.03, "optB88-vdW": 4.71, "RPBE": 6.3}, {"member": "IrAl(110)", "rev-vdW-DF2": 5.03, "r²SCAN+rVV10": 5.43, "optB88-vdW": 5.18, "RPBE": 6.65}, {"member": "Mo(321)", "rev-vdW-DF2": 2.85, "r²SCAN+rVV10": 3.29, "optB88-vdW": 2.98, "RPBE": 4.6}, {"member": "NiAl(100)", "rev-vdW-DF2": 4.32, "r²SCAN+rVV10": 5.03, "optB88-vdW": 4.15, "RPBE": 5.74}, {"member": "NiSi(111)", "rev-vdW-DF2": 4.4, "r²SCAN+rVV10": 4.77, "optB88-vdW": 4.41, "RPBE": 6.07}, {"member": "NiSi₂(111)", "rev-vdW-DF2": 5.43, "r²SCAN+rVV10": 5.95, "optB88-vdW": 5.38, "RPBE": 6.94}, {"member": "Ni₂Al₃(10-11)", "rev-vdW-DF2": 4.58, "r²SCAN+rVV10": 5.22, "optB88-vdW": 4.44, "RPBE": 5.97}, {"member": "ScSi(010)", "rev-vdW-DF2": 5.22, "r²SCAN+rVV10": 5.96, "optB88-vdW": 5.11, "RPBE": 6.76}], "agreement": {"margin": 0.05, "all methods but RPBE": {"on_each_member's_sign": {"agree": 9, "disagree": 0}, "on_each_pair's_order": {"agree": 28, "disagree": 5, "too_close_to_tell": 3}}, "all methods": {"on_each_member's_sign": {"agree": 9, "disagree": 0}, "on_each_pair's_order": {"agree": 28, "disagree": 6, "too_close_to_tell": 2}}, "r²SCAN+rVV10 against rev-vdW-DF2": {"on_each_member's_sign": {"agree": 9, "disagree": 0}, "on_each_pair's_order": {"agree": 30, "disagree": 2, "too_close_to_tell": 4}, "mean_difference": 0.513, "mean_absolute_difference_as_percent_of_the_mean_size": 11.3, "mean_absolute_difference_in_changes_between_members_as_percent_of_their_mean_size": 21.6}, "optB88-vdW against rev-vdW-DF2": {"on_each_member's_sign": {"agree": 9, "disagree": 0}, "on_each_pair's_order": {"agree": 32, "disagree": 1, "too_close_to_tell": 3}, "mean_difference": 0.00222, "mean_absolute_difference_as_percent_of_the_mean_size": 2.3, "mean_absolute_difference_in_changes_between_members_as_percent_of_their_mean_size": 18.7}, "RPBE against rev-vdW-DF2": {"on_each_member's_sign": {"agree": 9, "disagree": 0}, "on_each_pair's_order": {"agree": 33, "disagree": 1, "too_close_to_tell": 2}, "mean_difference": 1.59, "mean_absolute_difference_as_percent_of_the_mean_size": 34.8, "mean_absolute_difference_in_changes_between_members_as_percent_of_their_mean_size": 19.2}}}]}